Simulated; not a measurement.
{"material": "amorphous LaPO₄ on Ge", "family": "amorphous insulators on silicon, germanium and other cubic channels", "design": {"channel": "Ge", "host": "La", "guest": "P", "share": 0.5, "nitrogen": 0}, "what": "one cell of amorphous LaPO₄", "formula": "La17O68P17", "method": "Quenched from the melt with the learned potential PET-MAD, which also gave the vibrations, and relaxed with its cell in r²SCAN (our DFT code). The gap with vibrations is from one snapshot, so its difference from the gap at rest is noisy. A gap is at Γ. It passes over one filled level for every 20 anions, and up to as many empty ones that are spread over fewer than ten atoms. The optical permittivity is from r²SCAN in VASP.", "check_against_measurements": {"summary": "This method failed its check, against internal photoemission from one group on 12 channels and photoemission from seven groups on silicon. Between channels, a change in the insulator's conduction edge over the channel's valence edge was 0.68 eV off (root mean square), where 0.5 was allowed and predicting no change gives 0.70. A change of insulator was 0.69 eV off for electrons, against 0.64, and 0.87 for holes, against 0.92. Without silica, both were about twice as far off as predicting no change. Against internal photoemission, the conduction edges of insulators other than silica lay 0.5 eV too low on silicon, on average, and 0.5 eV too high on germanium. Barriers for holes were 0.7 eV too high on average, and Al₂O₃'s and HfO₂'s on silicon 0.9 to 2.3 eV too high. Nine of the alloy channels weren't compared, SiGe among them. The channel's gap, which the barrier for electrons subtracts, is unchecked, as are the density, the permittivity and the bonds.", "properties": {}}, "caveats": ["By our own rule, a cell is partly crystallised if its cations' strongest Bragg peak is over half a perfect crystal's. Glassy ones have 0.15 to 0.4 of it, and some lie between.", "The hybrid's gaps of these glasses can miss those of real films by about 2 eV either way. Silica's is 9.9 eV against a measured 8.9 (Afanas'ev and Stesmans, 2000)."], "quench_ps": 14.1, "partly_crystallised": false, "density_g_cm3": 4.381, "optical_permittivity_zz": 3.085, "gap_ev": {"r2scan": 5.113, "hse06": 6.537, "dielectric_dependent_pbe0": 8.042, "dielectric_dependent_pbe0_with_vibrations": 7.618}, "cations": {"La": {"anions_around": 7.647, "median_bond_angstrom": 2.537}, "P": {"anions_around": 4.0, "median_bond_angstrom": 1.537}}, "largest_force_left_ev_angstrom": 0.203, "structure_from_learned_potential": {"lattice_angstrom": [[11.515, 0.0, 0.0], [0.0, 11.515, 0.0], [0.0, 0.0, 11.515]], "sites_fractional": [["O", 0.3798, 0.4879, 0.932], ["La", 0.8302, 0.9307, 0.178], ["La", 0.2077, 0.4568, 0.5045], ["La", 0.8012, 0.9644, 0.6981], ["O", 0.5979, 0.6049, 0.2761], ["O", 0.2323, 0.8052, 0.7532], ["O", 0.2214, 0.4438, 0.7291], ["La", 0.6224, 0.369, 0.2494], ["La", 0.7451, 0.6955, 0.4129], ["P", 0.6502, 0.0687, 0.9591], ["O", 0.8158, 0.3358, 0.9208], ["O", 0.3413, 0.6158, 0.1112], ["La", 0.4341, 0.2955, 0.0058], ["P", 0.9421, 0.4711, 0.5195], ["O", 0.6451, 0.4017, 0.0473], ["O", 0.7714, 0.0885, 0.0087], ["O", 0.8284, 0.315, 0.2714], ["O", 0.5763, 0.6867, 0.0714], ["P", 0.5906, 0.7944, 0.6144], ["O", 0.5931, 0.4721, 0.6208], ["P", 0.5792, 0.7148, 0.1997], ["La", 0.0753, 0.7612, 0.6356], ["O", 0.4024, 0.3987, 0.5648], ["O", 0.2704, 0.9702, 0.1494], ["O", 0.9856, 0.9354, 0.6251], ["O", 0.747, 0.0904, 0.5335], ["O", 0.0234, 0.4248, 0.4252], ["O", 0.2353, 0.301, 0.0448], ["O", 0.1268, 0.0836, 0.0397], ["La", 0.5714, 0.802, 0.9073], ["O", 0.0326, 0.3826, 0.0534], ["O", 0.92, 0.7271, 0.317], ["P", 0.3104, 0.0687, 0.4499], ["O", 0.9882, 0.7348, 0.8505], ["O", 0.5844, 0.1787, 0.9222], ["O", 0.2237, 0.9172, 0.94], ["O", 0.3494, 0.9465, 0.408], ["La", 0.9582, 0.1817, 0.9368], ["O", 0.2457, 0.0251, 0.747], ["O", 0.4095, 0.9146, 0.8274], ["O", 0.7552, 0.1194, 0.3124], ["O", 0.5386, 0.7483, 0.5001], ["P", 0.8734, 0.1955, 0.2936], ["O", 0.2883, 0.6335, 0.5698], ["O", 0.78, 0.8033, 0.8571], ["O", 0.5887, 0.0181, 0.3908], ["La", 0.4677, 0.0319, 0.2229], ["O", 0.6875, 0.7926, 0.225], ["O", 0.5715, 0.9224, 0.6391], ["La", 0.3466, 0.7472, 0.4098], ["O", 0.0997, 0.7046, 0.1984], ["O", 0.4047, 0.4211, 0.186], ["P", 0.5321, 0.367, 0.5635], ["O", 0.724, 0.7761, 0.6038], ["O", 0.4728, 0.785, 0.2405], ["O", 0.3835, 0.112, 0.5481], ["O", 0.3075, 0.5597, 0.323], ["O", 0.1961, 0.2701, 0.6111], ["O", 0.0152, 0.5664, 0.5839], ["La", 0.4102, 0.5573, 0.716], ["O", 0.7872, 0.9241, 0.3953], ["O", 0.1196, 0.7694, 0.4081], ["O", 0.1089, 0.2589, 0.8028], ["O", 0.1214, 0.2848, 0.2317], ["O", 0.9038, 0.7963, 0.0386], ["P", 0.3159, 0.5148, 0.2004], ["P", 0.1416, 0.3499, 0.1203], ["P", 0.244, 0.022, 0.029], ["P", 0.0442, 0.7731, 0.297], ["O", 0.1885, 0.4773, 0.165], ["O", 0.5752, 0.3417, 0.4419], ["La", 0.0105, 0.6046, 0.0377], ["P", 0.2771, 0.9143, 0.8103], ["O", 0.9353, 0.9498, 0.8833], ["La", 0.4556, 0.0982, 0.7305], ["O", 0.5898, 0.9848, 0.0472], ["La", 0.7521, 0.3321, 0.7189], ["O", 0.3326, 0.2667, 0.7912], ["O", 0.1782, 0.061, 0.4747], ["La", 0.1242, 0.0859, 0.2668], ["O", 0.3487, 0.0925, 0.9915], ["O", 0.5428, 0.7199, 0.7155], ["P", 0.3226, 0.601, 0.9713], ["O", 0.6486, 0.9999, 0.8429], ["O", 0.5627, 0.2631, 0.6455], ["O", 0.5241, 0.2138, 0.173], ["O", 0.9161, 0.3691, 0.6048], ["O", 0.8194, 0.5331, 0.0173], ["O", 0.6816, 0.4822, 0.8484], ["P", 0.9035, 0.8227, 0.9056], ["O", 0.9546, 0.1701, 0.395], ["O", 0.3878, 0.6969, 0.9104], ["O", 0.9258, 0.1327, 0.1861], ["P", 0.7398, 0.4427, 0.962], ["P", 0.2163, 0.3099, 0.7403], ["La", 0.0302, 0.1453, 0.6056], ["O", 0.1938, 0.6042, 0.9508], ["O", 0.876, 0.1588, 0.7488], ["O", 0.8278, 0.522, 0.4755], ["O", 0.322, 0.1439, 0.3386], ["O", 0.0239, 0.9022, 0.2582], ["P", 0.715, 0.0336, 0.4196]]}, "structure_after_r2scan": {"lattice_angstrom": [[11.16, 0.044, -0.497], [0.044, 11.756, 0.627], [-0.497, 0.627, 11.543]], "sites_fractional": [["O", 0.3582, 0.4941, 0.9363], ["La", 0.8158, 0.9369, 0.1061], ["La", 0.2507, 0.4354, 0.4827], ["La", 0.763, 0.044, 0.7178], ["O", 0.6124, 0.622, 0.2605], ["O", 0.1643, 0.8426, 0.7468], ["O", 0.2208, 0.4775, 0.6947], ["La", 0.6417, 0.3823, 0.2636], ["La", 0.769, 0.6796, 0.4184], ["P", 0.6219, 0.0987, 0.9376], ["O", 0.8193, 0.3488, 0.9263], ["O", 0.3432, 0.6346, 0.0865], ["La", 0.42, 0.3059, 0.0296], ["P", 0.9187, 0.4513, 0.471], ["O", 0.6435, 0.3969, 0.0501], ["O", 0.7587, 0.1077, 0.937], ["O", 0.8123, 0.2656, 0.2512], ["O", 0.5827, 0.749, 0.0615], ["P", 0.6439, 0.7651, 0.6277], ["O", 0.6171, 0.4553, 0.597], ["P", 0.5943, 0.7428, 0.1938], ["La", 0.9866, 0.8015, 0.6309], ["O", 0.4319, 0.3423, 0.6194], ["O", 0.2946, 0.9661, 0.1422], ["O", 0.941, 0.9742, 0.6575], ["O", 0.7831, 0.0924, 0.5019], ["O", 0.0466, 0.4697, 0.4408], ["O", 0.2348, 0.2657, 0.1241], ["O", 0.1266, 0.0764, 0.0382], ["La", 0.5385, 0.8256, 0.864], ["O", 0.0344, 0.3668, 0.1221], ["O", 0.9866, 0.73, 0.4181], ["P", 0.3068, 0.0016, 0.4959], ["O", 0.9464, 0.7522, 0.8334], ["O", 0.5533, 0.2116, 0.9174], ["O", 0.2183, 0.9219, 0.9398], ["O", 0.3417, 0.8805, 0.5458], ["La", 0.9702, 0.2027, 0.9394], ["O", 0.1801, 0.0597, 0.7551], ["O", 0.3631, 0.9413, 0.79], ["O", 0.7833, 0.0523, 0.2908], ["O", 0.5892, 0.7434, 0.5046], ["P", 0.8782, 0.1547, 0.2643], ["O", 0.3631, 0.5871, 0.5424], ["O", 0.7536, 0.8562, 0.8744], ["O", 0.6151, 0.9846, 0.4026], ["La", 0.4957, 0.0339, 0.2313], ["O", 0.7115, 0.8079, 0.2329], ["O", 0.6321, 0.8883, 0.6551], ["La", 0.3822, 0.7457, 0.4154], ["O", 0.0467, 0.6718, 0.2271], ["O", 0.4329, 0.4461, 0.1836], ["P", 0.5587, 0.3405, 0.5705], ["O", 0.7748, 0.7226, 0.632], ["O", 0.4897, 0.8054, 0.2401], ["O", 0.3677, 0.095, 0.5594], ["O", 0.3246, 0.5766, 0.3025], ["O", 0.175, 0.2848, 0.6424], ["O", 0.8868, 0.5307, 0.5648], ["La", 0.4461, 0.529, 0.7259], ["O", 0.8201, 0.8895, 0.4525], ["O", 0.1766, 0.8094, 0.3392], ["O", 0.0736, 0.3542, 0.8141], ["O", 0.181, 0.3276, 0.3127], ["O", 0.8991, 0.7709, 0.0351], ["P", 0.336, 0.5341, 0.1869], ["P", 0.1606, 0.3483, 0.1817], ["P", 0.2471, 0.0214, 0.0214], ["P", 0.049, 0.7665, 0.3068], ["O", 0.2116, 0.4789, 0.1457], ["O", 0.5454, 0.3312, 0.4405], ["La", 0.0009, 0.5885, 0.0517], ["P", 0.2269, 0.9385, 0.7991], ["O", 0.9397, 0.9522, 0.9176], ["La", 0.3882, 0.1518, 0.7443], ["O", 0.6009, 0.0197, 0.0493], ["La", 0.8044, 0.3836, 0.7063], ["O", 0.2971, 0.3068, 0.8289], ["O", 0.1673, 0.021, 0.4849], ["La", 0.1356, 0.0258, 0.2664], ["O", 0.3398, 0.1013, 0.9706], ["O", 0.5716, 0.695, 0.7193], ["P", 0.3051, 0.6109, 0.9498], ["O", 0.5762, 0.0362, 0.8301], ["O", 0.6348, 0.2449, 0.6457], ["O", 0.5276, 0.2208, 0.1951], ["O", 0.8991, 0.3289, 0.5272], ["O", 0.8036, 0.538, 0.9985], ["O", 0.6519, 0.4714, 0.8391], ["P", 0.8901, 0.8319, 0.908], ["O", 0.9823, 0.1381, 0.3585], ["O", 0.3719, 0.6959, 0.8724], ["O", 0.925, 0.118, 0.1514], ["P", 0.7268, 0.4402, 0.9569], ["P", 0.1868, 0.3585, 0.7488], ["La", 0.0194, 0.1437, 0.5816], ["O", 0.1705, 0.619, 0.9374], ["O", 0.8959, 0.1965, 0.7453], ["O", 0.8237, 0.4855, 0.3665], ["O", 0.3369, 0.0156, 0.3646], ["O", 0.9857, 0.8786, 0.2425], ["P", 0.7488, 0.9999, 0.4245]]}, "run_times": ["r²SCAN and HSE06 on the channel's crystal in our DFT code (8 atoms): 44 s on 16 vCPUs (Intel Xeon).", "melt, quench and vibrations of the glass with PET-MAD, 6 runs (102 atoms): 2,076 to 2,611 s each on 4 vCPUs (AMD EPYC).", "r²SCAN relaxation of the glass in our DFT code, 6 runs (102 atoms): 250 to 768 s each on 16 vCPUs (AMD EPYC, Intel Xeon).", "levels of the glass in our DFT code, once with HSE06 and twice with dielectric-dependent PBE0, 6 runs (102 atoms): 249 to 305 s each on 16 vCPUs (AMD EPYC).", "melt and quench of the insulator on the channel with PET-MAD, 10 runs (230 atoms): 786 to 1,246 s each on 16 vCPUs (AMD EPYC, Intel Xeon).", "r²SCAN relaxation of the stack in our DFT code, 10 runs (230 atoms): 304 to 560 s each on 16 vCPUs (AMD EPYC, Intel Xeon)."]}